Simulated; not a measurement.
{"formula": "Ba2SrPd9", "space_group": "R-3m", "property": "magnetic moments under pressure", "method": {"name": "r²SCAN, from cells of slightly less and more volume with the shape and atoms relaxed, at 0 K", "program": "dft", "known_error": "In our tests of r²SCAN on three strongly magnetic metals, the net moment's fall with pressure was within 12% of the measured one in two of them, but three times too small in YFe₂, and in 29 crystals whose d ln m/d ln V was 1 or more, another meta-GGA found no magnetic order in half, and typically differed by a factor of two in the rest."}, "caution": "The crystal's structure or ground state is in some doubt; see the notes after the results.", "structure": {"cell": {"a": 5.52, "c": 27.337}, "sites": [["Ba", "6c", 0, 0, 0.1394], ["Sr", "3a", 0, 0, 0], ["Pd", "3b", 0, 0, 0.5], ["Pd", "6c", 0, 0, 0.3325], ["Pd", "18h", 0.1666, 0.8334, 0.2523]], "relaxed_in": "r²SCAN", "starting_structure": "a calculated one from the Alexandria database"}, "values": {"log_moment_slope_with_log_volume": 8.24, "hydrostatic_bulk_modulus_GPa": 95.2}, "ground_state": {"method": "r²SCAN", "program": "dft", "energy_above_hull_meV_per_atom": 13, "magnetic_order": "ferromagnetic", "kind_of_order_is_decided_in_this_method": false}, "notes_on_the_results": {"notes": ["With 2% less and more volume (steps of 0.02 in ln V), and the shape and atoms relaxed, in the same magnetic order, the pressure changes by +2.00 and −1.81 GPa, which is a bulk modulus of 95.2 GPa. Each 1% of volume changes a by 0.34% and c by 0.33%.", "The integral of the spin density's size, which is 0.07 μB per atom, changes by −18.52% when squeezed and by +14.44% when stretched, so d ln m/d ln V is 8.24. The net moment changes by −0.124 and +0.095 μB per formula unit.", "The remaining notes are on the crystal's structure and ground state.", "The magnetic order is undecided, since the lowest states are too close to rank with confidence. DFT often gives a metal weak moments that the real one lacks, so this one's may not be real."]}, "run_times": {"this_property": ["r²SCAN relaxation in a fixed cell, 5 runs (12 atoms, 392 k-points, spin-polarised): from 20 s (3 steps) to 53 s (4 steps) on 16 vCPUs, summing to 2.5 min."]}}